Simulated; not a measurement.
{"formula": "VMnAl", "space_group": "I4mm", "property": "magnetic ground state among collinear orders", "method": {"name": "r²SCAN", "program": "dft", "known_error": "On metals of V to Ni other than oxides and halides in our tests, it told rightly whether a magnet has a net moment or is an antiferromagnet in 82 of 96, made strong magnets' net moments 14% too large on average, and gave moments to 13 of 22 that have no magnetic order. Its competing phases and elements may have used any of our builds. Put on one zero, their energies agreed within 0.13 meV per atom in nine of ten, but about one magnetic run in fifty ended in another state."}, "notes": ["The moments are spins alone, and a site's is that within a sphere whose radius is about 0.4 of its atom's shortest bond.", "Plain r²SCAN's moments in the antiferromagnetic metals that we tested were about right where the measured ones are large, but 1 to 2 μB too high where those are about 2 μB or less. Plain r²SCAN also gives moments, small or large, to many metals that have no magnetic order.", "r²SCAN's large moments on V made several metals' volumes over 5% too large in our tests."], "caution": "Some of these results are doubtful; see the notes after them.", "structure": {"cell": {"a": 3.086, "c": 8.77}, "sites": [["V", "2a", 0, 0, 0], ["Mn", "2a", 0, 0, 0.3529], ["Al", "2a", 0, 0, 0.6787]], "relaxed_in": "r²SCAN", "starting_structure": "a calculated one from the Open Quantum Materials Database"}, "values": {"magnetic_order": "antiferromagnetic", "kind_of_order_is_decided_in_this_method": true, "net_moment_μB_per_formula_unit": 0.0, "site_moments_μB": {"V": [1.85, -1.85], "Mn": [2.9, -2.9], "Al": [0.08, -0.08]}, "list_of_orders": [{"order": "the ground state's order (spins opposed in all of the Mn–V pairs at 2.60 Å, none at 2.94 Å and none of the V–V pairs at 3.18 Å)", "energy_meV_per_magnetic_atom": -5.4}, {"order": "Mn opposed to V (spins opposed in all of the Mn–V pairs at 2.60 Å, all at 2.94 Å and none of the V–V pairs at 3.18 Å)", "energy_meV_per_magnetic_atom": 0}, {"order": "spins opposed in half of the Mn–V pairs at 2.60 Å, all at 2.94 Å and all of the V–V pairs at 3.18 Å", "energy_meV_per_magnetic_atom": 254}]}, "ground_state": {"method": "r²SCAN", "program": "dft", "energy_above_hull_meV_per_atom": 31}, "notes_on_the_results": {"notes": ["By their coarse meshes of k-points, the list's energies can be several meV off.", "Spins are opposed in all of the Mn–V pairs at 2.54 Å and in none of the Mn–Mn pairs at 3.09 Å. The spins form alternating (100) layers, 1.5 Å apart.", "This is the lowest state found from ten collinear starts. The list's distances and energies, per V or Mn atom, are from rougher runs with fewer k-points, on the structure relaxed from parallel spins. With the two compared states relaxed and with the full k-points, this state lies 38 meV per V or Mn atom below the state that parallel spins led to. Some spins of a parallel start turned over by themselves, so there is no relaxed parallel state to compare with. The list leaves out further states, from +256 up.", "This order ends lower than in the list, after a relaxation that strains the crystal by up to 3.5%."]}}